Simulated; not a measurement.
{"step": "BF3* → BF2* + F*", "face": "Ir(111)", "about": "Part of a network of reactions for the thermal atomic layer deposition of Ir on itself. The slab was cut from the crystal at rev-vdW-DF2's lattice (a = 3.859 Å), and is 11.1 Å thick, with its lowest 67% of atoms held. In rev-vdW-DF2's tests of this slab with Cl, CO and an adatom, a finer k-mesh than the energies' moved an energy of adsorption by up to 0.02 eV (1.0%), a wider cell (where the site was the same) by 0.05 eV (2.3%), and more held layers by 0.06 eV (2.9%), where the percentages are of those energies' mean size.", "method": "Plane-wave PAW DFT in our DFT code. rev-vdW-DF2 made the structures and vibrations, from starts that learned potentials proposed, and r²SCAN+rVV10, optB88-vdW and RPBE are single points on those structures. optB88-vdW is close kin to rev-vdW-DF2, so their agreement shows little, and RPBE has no dispersion, so it binds large fragments too weakly. A star marks what is adsorbed. Each fragment is alone in its cell on a clean face, where a film that grows is crowded and rough. Energies are electronic, with no zero-point energy unless they say so. The slab is Ir96, with its lowest 64 atoms held, in a cell of 1.03 nm² by 27.5 Å, with a dipole correction. Its k-mesh is 2×2 shifted for structures and 3×3 shifted for energies, which are extrapolated from a Gaussian smearing of 0.2 eV. Each energy had a search for lower electronic states. rev-vdW-DF2's also tested for a magnet, and the other methods have spin only where it found one. Wavenumbers are with the slab held still, so by the reduced mass the stretch of a bond to one of its atoms is too low, by up to about half where that atom is much the lighter. Reactants and products are each at their lowest found, and apart, from runs that aren't among those timed here. Free molecules and solids were relaxed in rev-vdW-DF2 too, in cells and meshes of their own, and each method has one cutoff for them and the slab. Atoms count as bonded within 1.22 times the sum of their covalent radii plus 0.1 Å, and hollows of different stacking aren't told apart.", "search": "The learned potential PET-MAD began 18 scans and 40 guesses with the bonds half made, and refined the lowest, which it also tried at 24 other places. Another learned potential climbed from 32 copies of the lowest tops. DFT tried 1 of the lowest paths, and a lower one may exist. Moves between sites and conformers are taken to be faster than the step. One calculator jumped between all these structures, which is the likely cause of any warning on its trajectory's energy.", "known_errors": ["Against 15 barriers of small molecules on Ru, Rh, Ir and NiAl, derived from measurements (three are those of functionals that match molecular beams, one of them RPBE), the mean absolute error was 0.41 eV (46% of the mean size) in rev-vdW-DF2, 0.50 (55%) in r²SCAN+rVV10, 0.35 (39%) in optB88-vdW and 0.16 (18%) in RPBE. On average rev-vdW-DF2 put the 7 from the gas 0.56 eV (77%) too low, the 5 splittings on the surface 0.29 eV (31%) too low and the 3 recombinations 0.28 eV (22%) too high. In rev-vdW-DF2, 29 differences between them of over 0.2 eV (0.87 on average) were 58% off, and 86% had the right sign. So rev-vdW-DF2 missed our pass mark (0.2 eV and 25%, with differences under 50% off and 85% right in sign). RPBE met it. Trends between faces are barely tested. No measured case had a halogen, a precursor or a large ligand, or was on Mo or a silicide.", "A random 162 steps were searched again on PET-MAD alone, about three times as hard and from another seed. In rev-vdW-DF2 its top was over 0.1 eV lower (about 14% of a typical barrier) in 24, and that much higher in 11. Only 10 of the lower ones were converged saddles that lead to the products, and those were at most 0.5 eV lower.", "As a test of the program alone, VASP made r²SCAN+rVV10 single points on the same structures for 1099 steps of smaller fragments without spin. Its barriers differed from our DFT code's by a mean 0.004 eV (0.6% of their mean size), and by at most 0.03."], "outcome": "The top is a saddle that was converged on DFT's forces, with a negative curvature along its mode. DFT relaxations from its two sides gave the structures before and after it. Those could stop at 0.05 eV/Å, so either may be a shelf and no true minimum.", "top_above_the_reactants_eV": {"rev-vdW-DF2": 0.81, "r²SCAN+rVV10": 0.7, "optB88-vdW": 0.83, "RPBE": 1.14, "range": "0.44 eV, 51% of their mean size (0.13 eV without RPBE)"}, "top_above_the_free_molecule_eV": {"rev-vdW-DF2": 0.61, "r²SCAN+rVV10": 0.38, "optB88-vdW": 0.55, "RPBE": 1.25, "range": "0.87 eV, 125% of their mean size (0.23 eV without RPBE)", "signs": "agree"}, "reaction_energy_eV": {"rev-vdW-DF2": 0.82, "r²SCAN+rVV10": 0.73, "optB88-vdW": 0.83, "RPBE": 1.04, "range": "0.31 eV, 36% of their mean size (0.10 eV without RPBE)", "signs": "agree"}, "rates": {"about": "By transition-state theory, at kT/h over the highest in free energy of the top and the two sides, with no tunnelling, diffusion or count of equivalent paths. Where two fragments meet, a constant is per site, and is to be multiplied by both coverages. The adsorbate's atoms vibrate harmonically on a rigid slab, with imaginary modes and those under 50 cm⁻¹ raised to that, which understates the entropy of what is loosely bound.", "°C": [200, 300, 400], "forward": {"rev-vdW-DF2_zero_point_change_to_the_top_eV": -0.05, "rev-vdW-DF2_prefactor_over_the_top_at_300_°C_per_s": "1.2e+11", "log10_rate_constant_per_s": {"rev-vdW-DF2": [3.0, 4.4, 5.4], "r²SCAN+rVV10": [4.2, 5.4, 6.3], "optB88-vdW": [2.8, 4.3, 5.3], "RPBE": [-0.5, 1.5, 3.0], "range": [4.7, 3.9, 3.3], "range_without_RPBE": [1.4, 1.1, 1.0]}}, "backward": {"rev-vdW-DF2_zero_point_change_to_the_top_eV": -0.01, "rev-vdW-DF2_prefactor_over_the_top_at_300_°C_per_s": "8.8e+11", "log10_rate_constant_per_s": {"rev-vdW-DF2": [12.1, 12.1, 12.1], "r²SCAN+rVV10": [12.4, 12.3, 12.3], "optB88-vdW": [12.1, 12.1, 12.1], "RPBE": [11.0, 11.1, 11.3], "range": [1.4, 1.2, 1.0], "range_without_RPBE": [0.3, 0.2, 0.2]}}, "from_the_gas": {"about": "Of an ideal gas that is trapped at every collision, and then either leaves or takes this step, on 15 sites a nm².", "collisions_per_site_and_s_at_10_Pa": [9800.0, 8900.0, 8200.0], "log10_chance_per_collision": {"rev-vdW-DF2": [-9.9, -8.6, -7.7], "r²SCAN+rVV10": [-7.4, -6.6, -6.0], "optB88-vdW": [-9.3, -8.1, -7.3], "RPBE": [-16.7, -14.2, -12.5], "range": [9.3, 7.6, 6.5], "range_without_RPBE": [2.5, 2.0, 1.7]}}}, "in_rev-vdW-DF2": {"apart": {"BF3*": "no bond to the slab", "F*": "F to 1 Ir", "BF2*": "B to 1 Ir"}, "along_the_path": {"before": {"eV_against_the_top_on_the_structures_mesh": -0.82, "parting_B2–F4_Å": 1.32, "bonded": "no bond to the slab"}, "top": {"eV_against_the_top_on_the_structures_mesh": 0.0, "parting_B2–F4_Å": 2.16, "bonded": "B to 1 Ir; F to 1 Ir"}, "after": {"eV_against_the_top_on_the_structures_mesh": -0.02, "parting_B2–F4_Å": 2.58, "bonded": "B to 1 Ir; F to 1 Ir"}}, "at_the_top": {"bonds_to_the_slab_Å": {"B2–Ir(s)": [2.12], "F4–Ir(s)": [2.0]}, "own_bonds_Å": {"F1–B2": 1.34, "B2–F3": 1.34}, "bader_charge_e": -0.43, "bader_charges_e": {"F1": -0.83, "B2": 1.83, "F3": -0.83, "F4": -0.6}, "work_function_eV": {"clean": 5.75, "with_it": 6.36}, "d_band_centre_of_the_bonded_atoms_when_clean_eV": -2.13, "largest_move_of_a_slab_atom_Å": 0.1, "wavenumbers_cm-1": "158i 41 85 86 175 235 236 358 491 557 1069 1271", "structure_Å": "F1 0.00 0.00 2.86; B2 -1.02 -0.54 2.19; F3 -1.95 -1.19 2.90; F4 -2.13 1.31 2.05; Ir(s) -0.85 -0.88 0.10; Ir(s) -2.22 1.49 0.05"}}, "notes": ["In RPBE the reactant lies above the free molecule at this structure, so that method's rates here mean little.", "No barrier was sought between the gas and its adsorbed state.", "In r²SCAN+rVV10 the top lies below the reactants or the products, so the barrier is only the rise to the higher of those."], "run_times": ["a search for a fragment's poses with the learned potential PET-MAD (100 atoms): 466 s on 16 vCPUs (Intel Xeon).", "a search for a step's saddles with the learned potential PET-MAD (100 atoms): 1,290 s on 16 vCPUs (AMD EPYC).", "rev-vdW-DF2 search for a saddle and its ends in our DFT code, with the learned potential PET-MAD choosing the steps (100 atoms): 487 s on 16 vCPUs (AMD EPYC).", "rev-vdW-DF2 relaxation of a slab in our DFT code (96 atoms): 58 s on 16 vCPUs (AMD EPYC).", "rev-vdW-DF2 single point on a slab in our DFT code, with a search for lower electronic states, 3 runs (96 to 100 atoms): 30 to 690 s each on 16 vCPUs (AMD EPYC, Intel Xeon).", "r²SCAN+rVV10 single point on a slab in our DFT code, with a search for lower electronic states, 2 runs (96 to 100 atoms): 206 to 336 s each on 16 vCPUs (AMD EPYC).", "optB88-vdW single point on a slab in our DFT code, with a search for lower electronic states, 2 runs (96 to 100 atoms): 52 to 69 s each on 16 vCPUs (AMD EPYC).", "RPBE single point on a slab in our DFT code, with a search for lower electronic states, 2 runs (96 to 100 atoms): 39 to 156 s each on 16 vCPUs (AMD EPYC, Intel Xeon).", "searches for saddles and their ends with a learned potential, and not DFT (100 atoms): 22 s on one shared H100.", "rev-vdW-DF2 force constants of an adsorbate by finite differences in our DFT code (100 atoms): 1,657 s on 16 vCPUs (Intel Xeon)."]}